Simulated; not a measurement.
{"material": "amorphous SiO₂/largely crystalline HfO₂ with an oxide layer of 50% Li and 50% Ta", "family": "dipole layers between amorphous silica and largely crystalline hafnia", "design": {"dopant": "Li", "codopant": "Ta", "share": 50}, "added_cations_1e14_per_cm2": {"Li": 3.63, "Ta": 3.63}, "method": "Learned potentials made this structure. NEP89 quenched the two films, and PET-MAD relaxed them, and then, with every mass set to 25 u, melted the middle of the stack at 5000 K, held it at 3200 K for 4.5 ps, cooled it to 1400 K in 9 ps and then to 100 K, and relaxed it. r²SCAN at 500 eV (PAW, Γ point, dipole correction) then relaxed it for up to 12 steps, towards 0.12 eV/Å. Atoms tagged 0 stayed where the potentials put them, and those tagged 2 moved as one body. The undoped stacks' and crystalline oxides' values were calculated beforehand in the DFT code, with the same PAW files. A threshold shift is the vacuum step of a blank, which is the same stack with a layer of HfO₂, less this stack's.", "check_against_measurements": "This method missed its check: for six elements, differences between mean shifts were 0.32 V off, where 0.25 was allowed and predicting no change gives 0.44. That supports a large change's direction, and not its size. The other quantities are unchecked. No measured shift was compared for Li.", "limits": "There is no silicon channel, gate metal or fixed charge, and the layer was put at the interface by hand. The potentials have no explicit long-range electrostatics. PET-MAD's energies favour large dipoles more than r²SCAN's do, so it probably exaggerates differences between layers. The slab's free faces can set its gap. The melt's height is fixed by an assumed volume for each oxide, which the added thickness mostly repeats.", "note": "This is one small glass. Its step scatters from glass to glass by 0.6 to 1.2 V, depending on the layer, so only the mean of many is a prediction. A state's shares are as the DFT code divides it among the atoms, and another division would give other shares.", "zero_of_the_shifts": "The blank only adds HfO₂ to HfO₂, which should shift nothing, yet its vacuum step lies 0.26 ± 0.05 V from that of the stack with no layer, for an unknown cause. So the zero of these shifts is unsure by about that much, and those from the blank were mostly more negative than the measured ones.", "threshold_shift_of_all_cells_V": {"mean": -0.584, "standard_error": 0.069, "cells": 128, "mean_from_the_stack_with_no_layer": -0.319}, "r2SCAN": {"vacuum_step_hafnia_less_silica_eV": -1.8, "slab_gap_eV": 3.896, "highest_filled_state_shares": {"O": 0.95, "Si": 0.04, "Hf": 0.0, "Ta": 0.0, "Li": 0.0}, "lowest_empty_state_shares": {"O": 0.39, "Si": 0.0, "Hf": 0.58, "Ta": 0.02, "Li": 0.0}, "threshold_shift_V": 0.505, "largest_force_left_eV_per_angstrom": 0.085, "dopants": {"Li": {"effective_coordination_number": 3.55, "oxygen_bond_angstrom": 2.004, "share_of_its_oxygens_on_Si": 0.33, "share_of_its_oxygens_on_Hf": 0.87}, "Ta": {"effective_coordination_number": 4.7, "oxygen_bond_angstrom": 1.918, "share_of_its_oxygens_on_Si": 0.28, "share_of_its_oxygens_on_Hf": 0.67}}, "Si_O_Si_bridges": 43, "oxygens_on_one_Si": 11, "O_O_bonds": 0}, "structure_from_the_learned_potentials": {"cell_angstrom": [10.5, 10.5, 29.0], "elements": "O O Si O O O O Si O O O Si O O O Si O Si Si O O O O O O O Si O Si Si O O O Si O O Si O Si O Si O O O O Si O O Si O Si O O O O Si O O Si O O Si Si O O Si Si O Si Si O O O O Hf O O O O O O O O O Hf Hf O Hf Hf O O Hf O Hf O O O Hf O Hf Hf O O O O O O Hf Hf O O O Hf Hf O O Hf O Hf O O Hf O O O Hf O O O O Hf Hf O Hf O O O Hf O O O O Hf Hf O O O O Ta Ta O Ta O O O O O Li Li Li Li O Ta O", "tags": "10001001100001100100101100100110101011111001100111110011100001001111001122121112221222121112211211212121222122111212121122221221111222112111212111111111111111111111", "positions_angstrom": [[6.865, 0.047, 8.245], [10.329, 9.98, 5.672], [3.38, 1.358, 6.375], [6.757, 5.049, 8.569], [0.594, 9.437, 10.315], [6.169, 8.656, 5.871], [4.841, 9.188, 8.054], [2.436, 7.848, 13.0], [9.379, 8.184, 12.169], [3.032, 5.545, 5.446], [8.821, 7.913, 5.748], [7.364, 7.682, 6.415], [7.902, 3.769, 6.6], [6.295, 9.133, 10.109], [2.704, 2.328, 10.429], [0.332, 0.782, 6.49], [10.494, 8.426, 7.78], [3.923, 2.196, 9.432], [10.331, 9.633, 8.869], [9.469, 2.91, 8.596], [9.362, 4.669, 10.75], [4.723, 3.605, 9.196], [2.678, 6.881, 11.708], [4.857, 0.934, 9.956], [10.488, 4.592, 6.892], [1.016, 7.548, 5.481], [10.231, 3.642, 9.837], [3.54, 8.05, 6.109], [9.413, 3.357, 7.035], [3.795, 5.67, 11.763], [3.138, 4.217, 11.867], [0.295, 0.471, 8.093], [0.359, 2.525, 10.818], [10.304, 8.426, 6.15], [1.781, 7.066, 14.277], [1.853, 0.997, 6.054], [10.496, 9.335, 11.842], [0.263, 8.208, 16.95], [2.409, 2.044, 14.492], [8.715, 3.394, 12.834], [1.871, 3.065, 11.705], [9.912, 2.078, 6.168], [6.963, 6.157, 6.111], [6.717, 3.788, 10.972], [0.944, 4.611, 9.36], [3.625, 4.202, 6.213], [1.872, 6.428, 7.612], [9.808, 0.158, 12.488], [7.45, 9.153, 8.946], [4.938, 5.745, 10.591], [5.83, 4.578, 9.855], [0.814, 4.162, 12.537], [3.558, 1.579, 7.982], [3.666, 2.724, 5.523], [7.309, 1.505, 12.261], [5.499, 10.224, 9.138], [1.351, 9.048, 12.738], [4.324, 0.111, 5.908], [2.386, 6.914, 6.128], [5.187, 4.408, 6.58], [7.48, 7.823, 8.014], [8.597, 7.19, 13.21], [4.714, 9.126, 6.452], [2.556, 3.998, 7.436], [9.466, 5.845, 13.194], [9.772, 4.541, 12.34], [7.128, 3.109, 12.403], [2.05, 1.946, 12.922], [6.7, 4.818, 6.957], [1.29, 4.928, 7.848], [8.603, 7.632, 14.787], [8.862, 9.594, 9.503], [6.433, 5.729, 23.489], [1.183, 8.483, 21.728], [4.05, 10.025, 16.248], [1.175, 5.755, 21.537], [6.332, 9.918, 19.922], [3.545, 3.109, 14.811], [7.356, 4.902, 18.683], [4.687, 8.485, 21.717], [4.686, 0.51, 21.532], [6.434, 0.479, 23.485], [5.911, 6.417, 15.27], [2.931, 5.73, 23.483], [9.936, 9.603, 22.026], [8.181, 1.766, 23.122], [2.82, 4.581, 19.942], [8.182, 7.015, 23.119], [1.248, 1.515, 19.492], [4.544, 5.993, 13.205], [8.066, 7.181, 17.443], [4.683, 1.768, 23.115], [4.682, 3.234, 21.726], [5.007, 0.913, 19.118], [3.246, 1.683, 19.511], [9.933, 8.168, 23.554], [5.028, 1.314, 17.061], [8.0, 0.239, 13.684], [6.431, 8.17, 23.541], [4.919, 8.145, 19.499], [4.683, 7.02, 23.11], [8.856, 3.124, 16.84], [6.431, 2.92, 23.55], [5.483, 8.965, 15.509], [1.179, 3.231, 21.726], [9.93, 5.726, 23.489], [8.189, 8.48, 21.728], [8.372, 0.267, 19.378], [9.928, 4.35, 22.019], [9.93, 2.918, 23.546], [1.352, 0.009, 18.329], [6.705, 7.355, 19.903], [8.381, 6.393, 19.534], [2.93, 4.351, 22.019], [9.692, 1.728, 19.407], [2.936, 8.169, 23.54], [1.102, 8.596, 18.954], [9.936, 0.477, 23.498], [6.827, 2.305, 16.74], [8.318, 9.926, 17.57], [2.93, 2.919, 23.546], [2.936, 9.602, 22.015], [8.188, 0.504, 21.541], [4.684, 5.755, 21.533], [0.427, 5.336, 16.299], [1.181, 1.766, 23.118], [2.937, 0.478, 23.483], [2.897, 8.681, 19.955], [9.942, 9.554, 19.927], [7.253, 1.305, 15.165], [4.843, 4.592, 14.695], [6.433, 4.351, 22.02], [8.179, 3.226, 21.726], [1.18, 7.017, 23.118], [1.053, 3.341, 18.221], [3.889, 8.489, 13.394], [8.18, 5.754, 21.537], [1.079, 5.31, 19.453], [6.924, 1.804, 18.784], [1.976, 6.629, 18.196], [1.178, 0.508, 21.537], [9.762, 4.576, 19.933], [6.44, 9.603, 22.015], [6.445, 5.99, 17.208], [4.871, 6.688, 18.142], [4.526, 9.664, 18.212], [3.343, 5.55, 16.051], [6.71, 9.355, 13.368], [9.067, 8.665, 16.355], [0.142, 3.542, 16.588], [2.824, 8.443, 16.422], [1.993, 6.774, 16.162], [6.143, 3.636, 13.551], [7.045, 6.938, 12.845], [0.984, 2.488, 15.295], [10.326, 7.04, 19.483], [9.442, 10.044, 15.094], [9.38, 1.704, 11.637], [0.752, 10.32, 14.318], [3.594, 5.354, 18.335], [8.536, 3.292, 19.185], [5.963, 4.093, 16.416], [5.649, 7.855, 13.914], [2.716, 0.558, 15.072]]}, "structure_after_r2SCAN": {"cell_angstrom": [10.5, 10.5, 29.0], "elements": "O O Si O O O O Si O O O Si O O O Si O Si Si O O O O O O O Si O Si Si O O O Si O O Si O Si O Si O O O O Si O O Si O Si O O O O Si O O Si O O Si Si O O Si Si O Si Si O O O O Hf O O O O O O O O O Hf Hf O Hf Hf O O Hf O Hf O O O Hf O Hf Hf O O O O O O Hf Hf O O O Hf Hf O O Hf O Hf O O Hf O O O Hf O O O O Hf Hf O Hf O O O Hf O O O O Hf Hf O O O O Ta Ta O Ta O O O O O Li Li Li Li O Ta O", "tags": "10001001100001100100101100100110101011111001100111110011100001001111001122121112221222121112211211212121222122111212121122221221111222112111212111111111111111111111", "positions_angstrom": [[6.897, 0.028, 8.257], [10.329, 9.98, 5.672], [3.38, 1.358, 6.375], [6.757, 5.049, 8.569], [0.702, 9.398, 10.225], [6.169, 8.656, 5.871], [4.841, 9.188, 8.054], [2.643, 7.886, 12.892], [9.566, 8.229, 12.112], [3.032, 5.545, 5.446], [8.821, 7.913, 5.748], [7.364, 7.682, 6.415], [7.902, 3.769, 6.6], [6.304, 9.116, 10.11], [2.72, 2.297, 10.397], [0.332, 0.782, 6.49], [10.494, 8.426, 7.78], [3.948, 2.187, 9.42], [10.331, 9.633, 8.869], [9.469, 2.91, 8.596], [9.388, 4.607, 10.802], [4.723, 3.605, 9.196], [2.782, 6.914, 11.601], [4.906, 0.94, 9.937], [10.488, 4.592, 6.892], [1.016, 7.548, 5.481], [10.248, 3.628, 9.843], [3.54, 8.05, 6.109], [9.413, 3.357, 7.035], [3.83, 5.652, 11.685], [3.086, 4.246, 11.784], [0.295, 0.471, 8.093], [0.384, 2.473, 10.764], [10.304, 8.426, 6.15], [2.01, 7.098, 14.17], [1.853, 0.997, 6.054], [10.699, 9.344, 11.774], [0.532, 8.192, 16.78], [2.584, 2.013, 14.418], [8.59, 3.653, 13.024], [1.888, 3.006, 11.678], [9.912, 2.078, 6.168], [6.963, 6.157, 6.111], [6.766, 3.779, 10.918], [0.932, 4.625, 9.36], [3.625, 4.202, 6.213], [1.872, 6.428, 7.612], [10.02, 0.206, 12.308], [7.472, 9.139, 8.965], [4.969, 5.746, 10.522], [5.852, 4.562, 9.837], [0.803, 3.982, 12.601], [3.558, 1.579, 7.982], [3.666, 2.724, 5.523], [7.633, 1.544, 12.067], [5.518, 10.21, 9.132], [1.567, 9.098, 12.65], [4.324, 0.111, 5.908], [2.386, 6.914, 6.128], [5.187, 4.408, 6.58], [7.48, 7.823, 8.014], [8.786, 7.199, 13.108], [4.714, 9.126, 6.452], [2.556, 3.998, 7.436], [9.757, 5.93, 13.134], [9.809, 4.516, 12.391], [7.203, 3.093, 12.335], [2.216, 1.887, 12.857], [6.7, 4.818, 6.957], [1.29, 4.928, 7.848], [8.675, 7.648, 14.678], [8.879, 9.616, 9.546], [6.754, 5.678, 23.278], [1.504, 8.432, 21.517], [4.341, 10.006, 16.092], [1.496, 5.705, 21.326], [6.657, 9.889, 19.718], [3.614, 3.158, 14.788], [7.632, 4.892, 18.493], [5.008, 8.434, 21.506], [5.007, 0.459, 21.32], [6.755, 0.428, 23.273], [6.132, 6.387, 15.069], [3.252, 5.68, 23.272], [10.257, 9.552, 21.815], [8.502, 1.715, 22.91], [3.127, 4.545, 19.727], [8.503, 6.964, 22.908], [1.569, 1.496, 19.296], [4.648, 5.947, 13.093], [8.363, 7.17, 17.284], [5.004, 1.717, 22.904], [5.003, 3.183, 21.515], [5.324, 0.887, 18.931], [3.56, 1.645, 19.34], [10.254, 8.117, 23.342], [5.321, 1.296, 16.878], [8.263, 0.239, 13.51], [6.752, 8.12, 23.329], [5.244, 8.113, 19.301], [5.004, 6.969, 22.899], [9.098, 3.13, 16.737], [6.752, 2.87, 23.339], [5.762, 8.947, 15.343], [1.5, 3.18, 21.514], [10.251, 5.675, 23.278], [8.51, 8.429, 21.517], [8.681, 0.266, 19.185], [10.249, 4.299, 21.808], [10.251, 2.868, 23.335], [1.654, -0.014, 18.142], [7.012, 7.331, 19.763], [8.677, 6.37, 19.335], [3.251, 4.3, 21.808], [10.002, 1.711, 19.23], [3.257, 8.119, 23.329], [1.411, 8.576, 18.777], [10.257, 0.427, 23.286], [7.095, 2.31, 16.562], [8.576, 9.94, 17.364], [3.252, 2.869, 23.334], [3.257, 9.552, 21.804], [8.51, 0.454, 21.33], [5.005, 5.704, 21.322], [0.709, 5.324, 16.235], [1.502, 1.716, 22.906], [3.258, 0.428, 23.271], [3.222, 8.689, 19.764], [10.236, 9.532, 19.716], [7.563, 1.313, 14.997], [4.98, 4.563, 14.568], [6.754, 4.301, 21.809], [8.5, 3.176, 21.515], [1.501, 6.966, 22.906], [1.348, 3.288, 18.043], [4.122, 8.492, 13.233], [8.501, 5.704, 21.326], [1.389, 5.277, 19.238], [7.225, 1.8, 18.607], [2.306, 6.662, 18.07], [1.5, 0.457, 21.326], [10.07, 4.546, 19.724], [6.761, 9.552, 21.804], [6.756, 5.967, 16.982], [5.212, 6.671, 17.94], [4.846, 9.644, 18.029], [3.592, 5.566, 15.946], [6.951, 9.363, 13.187], [9.332, 8.668, 16.192], [0.381, 3.517, 16.452], [3.1, 8.446, 16.289], [2.24, 6.788, 16.042], [6.038, 3.385, 13.399], [7.258, 6.905, 12.662], [1.137, 2.352, 15.211], [10.629, 7.017, 19.3], [9.726, 9.992, 14.888], [9.339, 1.326, 11.024], [1.046, 10.34, 14.219], [3.912, 5.346, 18.106], [8.826, 3.279, 18.966], [6.222, 4.081, 16.214], [5.887, 7.85, 13.741], [2.979, 0.536, 14.956]]}, "run_times": ["melt and quench of 2 cells with the learned potential PET-MAD, 64 runs (164 atoms): 1,994 to 6,087 s each on 4 vCPUs (AMD EPYC, Intel Xeon).", "r²SCAN relaxation, 128 runs (164 atoms): 133 to 857 s each on 16 vCPUs (AMD EPYC, Intel Xeon).", "HSE06 single point, 4 runs (164 atoms): 592 to 781 s each on 16 vCPUs (AMD EPYC, Intel Xeon)."]}